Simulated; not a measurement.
{"formula": "CuInSiTe4", "space_group": "I-4", "property": "effective masses", "method": {"name": "r²SCAN+rVV10 without spin–orbit coupling or phonons, as the bare bands' conductivity masses, averaged over each edge's carriers at 300 K", "program": "The DFT code and BoltzTraP2 26.3.1", "known_error": "In our tests against HSE06 with spin–orbit coupling, r²SCAN's mean masses were 8% off for the electrons of 12 semiconductors and 13% off for the holes of nine, which were mostly too light."}, "notes": ["A carrier's mass is the harmonic mean over directions.", "The distance to the next band is the least at one k-point, among the states within 0.1 eV of the edge.", "Spin–orbit coupling on its heavy atoms can change the masses markedly.", "Spin–orbit coupling splits a degenerate valence top, and can make the holes' density-of-states mass lighter.", "Coordinates of k are in the reciprocal axes of the conventional cell.", "The remaining notes are on the crystal's structure and ground state.", "r²SCAN+rVV10 puts Cu's and Ag's filled d levels too high, so such a compound's gap is typically 0.6 to 1.1 eV too narrow, and can close.", "With spin–orbit coupling a gap in r²SCAN+rVV10 is usually too narrow, so it needn't be nearer the real one than the gap without."], "structure": {"cell": {"a": 6.192, "c": 11.266}, "sites": [["Cu", "2a", 0, 0, 0], ["In", "2b", 0, 0, 0.5], ["Si", "2c", 0, 0.5, 0.25], ["Te", "8g", 0.2335, 0.2324, 0.1383]], "relaxed_in": "r²SCAN+rVV10", "starting_structure": "a calculated one, made by putting other elements into a structure from the Materials Project or the Crystallography Open Database and relaxing it with the learned potential PET-OMat"}, "values": {"electron_mass_mₑ": 0.58, "electron_masses_by_direction_mₑ": {"in the ab plane": 0.54, "along c": 0.66}, "electron_density_of_states_mass_mₑ": 0.88, "effective_density_of_conduction_states_at_300_K_per_cm3": 2.1e+19, "conduction_bottom_at": "near k = (0, 0, 0.93)", "distance_to_the_next_conduction_band_eV": 0.0, "hole_mass_mₑ": 0.54, "hole_masses_by_direction_mₑ": {"in the ab plane": 0.52, "along c": 0.59}, "hole_density_of_states_mass_mₑ": 1.0, "effective_density_of_valence_states_at_300_K_per_cm3": 2.6e+19, "valence_top_at": "Γ", "distance_to_the_next_valence_band_eV": 0.0}, "ground_state": {"method": "r²SCAN+rVV10", "program": "dft", "energy_above_hull_meV_per_atom": 18, "magnetic_order": "none"}, "notes_on_the_results": {"notes": ["Two bands meet at the valence top."]}, "run_times": {"this_property": ["r²SCAN+rVV10 single point with band energies, 2 runs (7 atoms, 4×4×4 k-mesh): 10 s (bands at 1 k-point) and 21 s (bands at 39 k-points) on 4 vCPUs (AMD EPYC).", "r²SCAN+rVV10 single point with band energies, 5 runs (7 atoms, 4×4×4 k-mesh): from 14 s (bands at 261 k-points) to 18 s (bands at 267 k-points) on 16 vCPUs (AMD EPYC), summing to 80 s.", "BoltzTraP2, band interpolation and Boltzmann transport (7 atoms, 5 bands, 802 irreducible k-points): 25 s on 4 vCPUs (Intel Xeon).", "Together these used 25 vCPU-minutes."]}}